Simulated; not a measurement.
{"formula": "Ba6Al4(B6O13)(B6O14)(BO3)2", "space_group": "P-1", "property": "the gap in a hybrid that is tuned to an exact condition in this crystal", "method": {"name": "an optimally tuned hybrid, starting from the crystal as relaxed in r²SCAN", "program": "Our DFT code; Quantum ESPRESSO 7.5 and the patched development version 8.0dev_s227 for the tuning; Wannier90 4.0.3", "run_in": "an optimally tuned hybrid with spin–orbit coupling", "in_general": "It is a PBE-based variant of Wing et al.'s hybrid (arXiv:2012.03278). Exact exchange has a share 1/ε∞ at long range. At short range it is tuned until removing an electron from a valence Wannier function costs its level's depth. Elements beyond Ni bring spin–orbit coupling. On 16 simple solids' measured cells, ours missed measured gaps by 0.13 eV on average, 0.4 at worst, allowing for omitted zero-point motion. Quantum ESPRESSO gives the energies, Wannier90 the function, pydefect the images' term and our DFT code the bands. Our own scripts find the share and the function's level and spread, and take spin–orbit coupling and off-mesh edges from a simpler hybrid.", "caveats": ["With r²SCAN's permittivity in place of a hybrid's, this version's gaps lay 0.1 eV under the published method's on average in 16 solids, and 0.3 eV under at most."]}, "notes": ["The crystal as relaxed in r²SCAN was calculated, with no atom moved, in a hybrid based on PBE whose share of exact exchange changes smoothly with the distance between electrons, from one value to another, and is half-way at 1.3 Å. That distance, set by a range parameter of 0.2 per bohr, is held fixed. Quantum ESPRESSO and Wannier90 tuned the share, and our DFT code gave the bands.", "The share at short range was tuned on a Wannier function of the topmost isolated valence bands (99 per formula unit), the one whose mean level was highest in a first trial. Its centre is at O, and its spread is 1.13 Å².", "This is the gap of a rigid lattice. Zero-point motion narrows MgO's by 0.5 eV and LiF's by 1.2 (Miglio et al., arXiv:2011.12765; Engel et al., arXiv:2205.04265)."], "values": {"band_gap_by_the_optimally_tuned_hybrid_in_eV": 8.09, "excess_of_the_least_direct_gap_over_the_band_gap_by_the_optimally_tuned_hybrid_in_eV": 0, "tuned_share_of_exact_exchange_at_short_range_in_%": 34.6, "spread_of_the_Wannier_function_that_it's_tuned_on_in_Å²": 1.13}, "structure": {"cell": {"a": 7.025, "b": 13.926, "c": 14.756, "alpha": 86.63, "beta": 89.01, "gamma": 83.52}, "sites": [["Ba", "2i", 0.0434, 0.1458, 0.243], ["Ba", "2i", 0.0521, 0.6397, 0.242], ["Ba", "2i", 0.2097, 0.9046, 0.4536], ["Ba", "2i", 0.2162, 0.4083, 0.4529], ["Ba", "2i", 0.4271, 0.8863, 0.1751], ["Ba", "2i", 0.438, 0.3908, 0.1716], ["Al", "2i", 0.0503, 0.5923, 0.9662], ["Al", "2i", 0.0616, 0.1788, 0.9576], ["Al", "2i", 0.281, 0.6422, 0.627], ["Al", "2i", 0.288, 0.1408, 0.6279], ["B", "2i", -0.0019, 0.6094, 0.7705], ["B", "2i", 0.0096, 0.1152, 0.7738], ["B", "2i", 0.1562, 0.6714, 0.4452], ["B", "2i", 0.16, 0.1696, 0.447], ["B", "2i", 0.2302, 0.3666, 0.9333], ["B", "2i", 0.2541, 0.862, 0.9246], ["B", "2i", 0.4139, 0.4459, 0.6482], ["B", "2i", 0.4189, 0.1178, 0.0348], ["B", "2i", 0.4252, 0.6256, 0.0351], ["B", "2i", 0.4273, 0.9446, 0.6485], ["B", "2i", 0.4288, 0.7238, 0.3392], ["B", "2i", 0.429, 0.227, 0.339], ["B", "2i", 0.4746, 0.373, 0.8033], ["B", "2i", 0.4972, 0.1267, 0.1995], ["O", "2i", 0.0463, 0.3658, 0.1408], ["O", "2i", 0.0475, 0.8447, 0.143], ["O", "2i", 0.07, 0.8566, 0.947], ["O", "2i", 0.0699, 0.5941, 0.4249], ["O", "2i", 0.0786, 0.0921, 0.4226], ["O", "2i", 0.0797, 0.303, 0.9643], ["O", "2i", 0.0938, 0.9489, 0.2615], ["O", "2i", 0.1087, 0.4495, 0.2709], ["O", "2i", 0.117, 0.4607, 0.9501], ["O", "2i", 0.1441, 0.655, 0.7269], ["O", "2i", 0.1655, 0.1519, 0.7315], ["O", "2i", 0.1634, 0.1963, 0.5356], ["O", "2i", 0.1719, 0.7016, 0.5319], ["O", "2i", 0.227, 0.729, 0.3738], ["O", "2i", 0.2337, 0.2309, 0.3798], ["O", "2i", 0.2873, 0.6253, 0.9725], ["O", "2i", 0.2947, 0.1172, 0.9662], ["O", "2i", 0.2919, 0.3504, 0.8413], ["O", "2i", 0.3101, 0.8588, 0.8356], ["O", "2i", 0.3425, 0.5225, 0.593], ["O", "2i", 0.3514, 0.0209, 0.5947], ["O", "2i", 0.3724, 0.1033, 0.1245], ["O", "2i", 0.3953, 0.5989, 0.1253], ["O", "2i", 0.3912, 0.8717, 0.9898], ["O", "2i", 0.3981, 0.3504, 0.9942], ["O", "2i", 0.4062, 0.2103, 0.2412], ["O", "2i", 0.4203, 0.707, 0.2416], ["O", "2i", 0.4436, 0.8539, 0.6162], ["O", "2i", 0.4511, 0.3569, 0.6123], ["O", "2i", 0.4465, 0.4587, 0.7379], ["O", "2i", 0.4863, 0.9581, 0.7353], ["O", "2i", 0.495, 0.8162, 0.3526], ["O", "2i", 0.4997, 0.6816, 0.6516]], "relaxed_in": "r²SCAN", "starting_structure": "a measured one from the Crystallography Open Database"}, "notes_on_the_results": {"notes": ["At long range the share is 37.0%, the inverse of the electronic permittivity, which by perturbation theory in r²SCAN is 2.70, the mean of the principal values 2.62, 2.71 and 2.78.", "In exact theory, taking an electron out of the highest filled level costs just that level's depth. A solid's bands are too spread out to show whether a hybrid obeys this, so it is asked of the function. In a cell of 228 atoms, with 0.54 eV added for the hole's periodic images, taking the electron out cost 0.15 eV more than the depth at a share of 31%, and 0.02 eV less than the depth at a share of 35%. A straight line through those gives the tuned share, 34.6%. An error of a tenth in the images' term would move that by 1.2 points.", "Band gap in the tuned hybrid, with spin–orbit coupling: 8.09 eV, direct, at Γ. Without the coupling the band gap is the same."]}, "run_times": {"this_calculation": ["Our DFT code, r²SCAN DFPT permittivity and Born charges with their ground state (114 atoms, 8 k-points, further k-points of its own for the field's response): 2.7 min on 16 vCPUs (AMD EPYC).", "pydefect, image-charge correction: 2 s on 4 vCPUs (AMD EPYC).", "Our DFT code, PBE-based global hybrid single point with band energies (114 atoms, 3 k-points, bands at 7 k-points): 18 min on 32 vCPUs (AMD EPYC).", "Our DFT code, range-separated hybrid single point (114 atoms, 3 k-points): 6.0 min on 32 vCPUs (AMD EPYC).", "Our DFT code, r²SCAN+SOC single point with band energies (114 atoms, 6 k-points, with a search for the band edges over many further k-points): 2.2 min on 16 vCPUs (AMD EPYC).", "Our DFT code, PBE-based global hybrid+SOC single point (114 atoms, 3 k-points): 44 min on 32 vCPUs (AMD EPYC)."]}}